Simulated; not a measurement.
{"formula": "Y2Ga2Al", "space_group": "C2/m", "property": "Bader charges", "method": {"name": "r²SCAN, with Bader's analysis of the density", "program": "our DFT code", "known_error": "In our tests on over 100 crystals, our DFT code's and VASP's mean charges of an element differed by 0.01 e in the median, and by about 0.3 e at most, in perchlorates, where our DFT code's match a calculation with all the electrons."}, "notes": ["Sites are numbered by element in the order of the structure's list, and are given only where an element's atoms differ by 0.05 e or more.", "A Bader charge is not an oxidation state: in a salt it's usually smaller, and in an alloy it also counts how the atoms share the space.", "Our own script averages the atoms' charges, and gives any maximum of the density on a bond between two like atoms of a non-metal or metalloid to those atoms.", "Electrons between the atoms, as in an electride, count as an atom's unless the density has a maximum there."], "caution": "The crystal's structure or ground state is in some doubt; see the notes after the results.", "structure": {"cell": {"a": 10.929, "b": 4.32, "c": 10.432, "beta": 118}, "sites": [["Y", "4i", 0.0054, 0, 0.1788], ["Y", "4i", 0.1839, 0, 0.602], ["Ga", "4i", 0.362, 0, 0.9349], ["Ga", "4i", 0.4781, 0, 0.6128], ["Al", "4i", 0.2839, 0, 0.1484]], "relaxed_in": "r²SCAN", "starting_structure": "a calculated one from the Alexandria database"}, "values": {"mean_charges_e": {"Y": 1.5, "Ga": -1.76, "Al": 0.52}, "charges_of_unlike_sites_e": {"Ga1": -1.72, "Ga2": -1.81}, "mean_basin_volumes_Å3": {"Y": 17.7, "Ga": 28.6, "Al": 16.1}}, "ground_state": {"method": "r²SCAN", "program": "our DFT code", "energy_above_hull_meV_per_atom": 14, "magnetic_order": "ferromagnetic"}, "notes_on_the_results": {"notes": ["The remaining notes are on the crystal's structure and ground state.", "Another structure of this formula, one from Alexandria in space group P4/mbm, lies 11 meV per atom below the crystal.", "DFT often gives a metal weak moments that the real one lacks, so this one's may not be real."]}, "run_times": {"this_property": ["Our DFT code, r²SCAN single point with Bader charges, 2 runs (10 atoms, 480 k-points, spin-polarised): 47 to 61 s each on 16 vCPUs (AMD EPYC)."]}}